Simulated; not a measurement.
{"property": "how strain changes a hop's barrier", "host": "anatase TiO2", "formula": "TiO2", "defect": "an interstitial Al", "symbol": "Al_i", "method": "Plane-wave PAW DFT, in a supercell of 162 sites with one k-point away from Γ, Gaussian smearing of 0.01 eV and no symmetry, at 0 K and without vibrations, dispersion or spin–orbit coupling. The starts are the lowest form and the highest saddle of the lowest path for long-range travel that a search with elastic bands had found in r²SCAN, without strain and with an older build. r²SCAN relaxed the atoms to 0.005 eV/Å without strain, and to 0.01 at each strain of the series. The saddle, to twice those forces, came from a minimum-mode search that tested its curvature and order once but not its ends, and was mostly followed by relaxations across that mode and our own Newton steps along it. HSE06 and PBEsol each moved the atoms again, without strain. Each method has its own lattice and elastic constants, and its cutoff's middle is 570 eV in r²SCAN, 510 eV in HSE06 and 510 eV in PBEsol. Each relaxed cell was searched for lower electronic states. A strained one starts from the unstrained structure and magnetic order, so another form may come lower under strain. Dipoles come from the stress less the perfect supercell's, averaged over the defect's own symmetry. Charged formation energies have Kumagai and Oba's correction, with r²SCAN's static permittivity and its slope in the strain. Their dipoles take the band edge's own slope, in place of the program's estimated offset. A barrier is a plain difference of energies.", "known_error": "This kind missed its check against measurements. The main methods missed five measured migration volumes, all small, by 93% of their mean size on average. Only one was in a host with a gap, germanium, where r²SCAN has the right sign but over twice the size. No saddle's anisotropy was checked. A migration volume can depend on the supercell's size, mostly in oxides and Ge. In r²SCAN a larger supercell changed 13 of 77 migration volumes by over 10% and 0.5 Å³, with a median of 19% among those. Ten of them were among the 32 in oxides, and two among the five in Ge.", "definitions": "Strain and stress are positive in tension. The conventional cell's a lies along x and its b in the plane of x and y, and tensors are listed as xx, yy, zz, yz, xz and xy. The elastic dipole is minus the formation energy's slope in the strain, with the atoms' chemical potentials fixed. The relaxation volume is that energy's slope in the pressure, where 1 Å³ is 6.24 meV/GPa. It's the crystal's change of volume at a fixed number of sites. An atom's listed neighbours are only its nearest, and may leave out bonds that are over about a tenth longer. A charged defect's values depend on where its electrons go, and have the Fermi level tied to the valence band's top unless they name the conduction band. Where a strain splits either edge, dipoles and slopes take its mean. The barrier is the saddle's energy over the lowest form's, which needn't lie beside it, and leaves out the defect's formation. The migration dipole is the saddle's less the mean over the lowest form's orientations, and a positive migration volume means that pressure raises the barrier. Under biaxial strain the crystal is a film on the named plane with a free face, and under uniaxial stress a bar along the named direction with free sides, both by linear elasticity. Slopes are for the printed orientation under each equivalent plane or direction. The series takes at each sign the one that lowers the energy most, as if the defect could turn, and does so for the form and the saddle separately, so it gives the easiest copy of this hop, which needn't be enough for long-range travel. The barrier's slopes hold only while a strain splits the lowest form's orientations by less than kT.", "notes": ["This host's static permittivity grows quickly under tension, and its inverse is extrapolated linearly, so charged states' values there are less sure.", "This charge needn't be the stable one at a given Fermi level."], "host_crystal": {"space_group": "I4_1/amd", "a_b_c_Å": {"r²SCAN": [3.777, 3.777, 9.581], "HSE06": [3.759, 3.759, 9.586], "PBEsol": [3.77, 3.77, 9.553]}, "volume_per_atom_Å3": {"r²SCAN": 11.39, "HSE06": 11.29, "PBEsol": 11.31}, "bulk_modulus_GPa": {"r²SCAN": 189, "HSE06": 201, "PBEsol": 181}, "elastic_constants_in_r²SCAN_GPa": {"C11": 363, "C12": 159, "C13": 152, "C33": 209, "C44": 51, "C66": 65}, "band_gap_eV": {"r²SCAN": 2.52, "HSE06": 3.71, "PBEsol": 2.1}, "gap_under_pressure_meV_per_GPa": {"r²SCAN": -3.4, "HSE06": -1.3, "PBEsol": -7.5}}, "lowest_form": {"charge": 3, "net_spin_μB": 0, "structure_in_r²SCAN": {"point_group_within_0.1_Å": "mm2", "in_words": "One Al lies between the sites, with 5 O at 1.81 to 1.85 Å. The host's other largest moves are O by 0.54 Å.", "nearest_atoms_Å": ["Al 0.00 0.00 0.00", "O 0.00 -1.65 -0.74", "O 0.00 1.65 -0.73", "O 1.83 0.00 -0.06", "O -1.83 0.00 -0.07", "O 0.00 0.00 1.85"]}, "Bader_charges_and_volumes_in_r²SCAN": "Al +2.58 e and 3.2 Å³; the perfect host's O -1.19 e and 13.6 Å³; the perfect host's Ti +2.37 e and 6.9 Å³", "elastic_dipole_eV": {"r²SCAN": [16.4, 14.9, 10.7, 0.0, 0.0, 0.0], "HSE06": [16.5, 15.5, 11.2, 0.0, 0.0, 0.0], "PBEsol": [16.2, 14.7, 10.5, 0.0, 0.0, 0.0]}, "relaxation_volume_Å3": {"r²SCAN": 10.5, "HSE06": 10.4, "PBEsol": 10.6}, "relaxation_volume_with_the_Fermi_level_at_the_conduction_band_Å3": {"r²SCAN": 8.8, "HSE06": 9.8, "PBEsol": 6.9}}, "saddle": {"charge": 3, "net_spin_μB": 0, "structure_in_r²SCAN": {"point_group_within_0.1_Å": "m", "in_words": "One Al lies between the sites, with 4 O at 1.78 to 1.80 Å.", "nearest_atoms_Å": ["Al 0.00 0.00 0.00", "O 0.00 1.28 -1.24", "O 1.62 -0.62 -0.51", "O 0.01 -0.60 1.70", "O -1.61 -0.63 -0.52"]}, "Bader_charges_and_volumes_in_r²SCAN": "Al +2.58 e and 3.4 Å³", "elastic_dipole_eV": {"r²SCAN": [20.4, 11.7, 9.3, -0.1, 0.0, 0.0], "HSE06": [20.4, 12.6, 9.5, -0.2, 0.0, 0.0], "PBEsol": [20.3, 11.3, 9.4, -0.1, 0.0, 0.0]}, "relaxation_volume_Å3": {"r²SCAN": 9.8, "HSE06": 9.7, "PBEsol": 10.0}, "relaxation_volume_with_the_Fermi_level_at_the_conduction_band_Å3": {"r²SCAN": 8.1, "HSE06": 9.1, "PBEsol": 6.4}}, "hop": {"largest_moves_between_its_ends": "Al by (0.0, -0.9, -0.8) Å", "barrier_eV": {"r²SCAN": 1.1, "HSE06": 1.12, "PBEsol": 0.97}, "migration_dipole_eV": {"r²SCAN": [4.7, -4.0, -1.4, -0.1, 0.0, 0.0], "HSE06": [4.4, -3.4, -1.8, -0.2, 0.0, 0.0], "PBEsol": [4.8, -4.1, -1.1, -0.1, 0.0, 0.0]}, "migration_volume_Å3": {"r²SCAN": -0.7, "HSE06": -0.7, "PBEsol": -0.6}, "slopes_of_the_barrier": {"meV_per_%_of_biaxial_strain": {"(0 0 1)": {"r²SCAN": -28, "HSE06": -34, "PBEsol": -23}}, "meV_per_%_of_strain_under_uniaxial_stress": {"[1 0 0]": {"r²SCAN": -63, "HSE06": -61, "PBEsol": -62}, "[0 1 0]": {"r²SCAN": 41, "HSE06": 34, "PBEsol": 43}}}, "classical_rates_with_an_assumed_prefactor_of_1e13_per_s": {"at_400_°C": {"log10_of_hops_per_s": {"r²SCAN": 4.8, "HSE06": 4.6, "PBEsol": 5.7}, "factor_at_1_GPa_of_pressure": {"r²SCAN": 1.1, "HSE06": 1.1, "PBEsol": 1.1}, "range_of_the_methods_in_decades": 1.1}}}, "agreement_of_the_methods": "Each of the defect's volumes and slopes has 3 methods. Of the 8 that aren't close to zero, they agree on every sign, and their range is a median 21% of the largest size.", "series_in_r²SCAN": {"hydrostatic_pressure": {"volume_change_%": [-1.5, 0.0, 1.5], "pressure_GPa": [2.9, 0.0, -2.78], "lowest_form": {"mean_distance_from_Al_to_its_5_nearest_O_Å": [1.822, 1.825, 1.828]}, "saddle": {"mean_distance_from_Al_to_its_4_nearest_O_Å": [1.792, 1.798, 1.803]}, "barrier_eV": [1.09, 1.1, 1.114]}, "biaxial_strain_on_(0 0 1)": {"strain_%": [-2.0, -1.0, 0.0, 1.0, 2.0], "stress_GPa": [-5.89, -2.97, 0.0, 3.04, 6.17], "volume_change_per_unit_strain": 0.54, "lowest_form": {"mean_distance_from_Al_to_its_5_nearest_O_Å": [1.812, 1.818, 1.825, 1.831, 1.838]}, "saddle": {"mean_distance_from_Al_to_its_4_nearest_O_Å": [1.792, 1.794, 1.798, 1.804, 1.815]}, "barrier_eV": [1.161, 1.131, 1.1, 1.08, 1.082]}, "uniaxial_stress_along_[1 0 0]_unless_another_is_named": {"strain_%": [-1.0, 0.0, 1.0], "stress_GPa": [-2.46, 0.0, 2.42], "volume_change_per_unit_strain": 0.22, "lowest_form": {"direction": ["[0 1 0]", null, "[1 0 0]"], "mean_distance_from_Al_to_its_5_nearest_O_Å": [1.823, 1.825, 1.829]}, "saddle": {"direction": ["[0 1 0]", null, "[1 0 0]"], "mean_distance_from_Al_to_its_4_nearest_O_Å": [1.797, 1.798, 1.802]}, "barrier_eV": [1.066, 1.1, 1.05]}}, "run_times": ["r²SCAN relaxation and search for lower states of the perfect supercell, in the DFT code (162 atoms): 199 s on 8 vCPUs (AMD EPYC).", "r²SCAN relaxation and search for lower states, in the DFT code (163 atoms): 967 s on 8 vCPUs (Intel Xeon).", "r²SCAN relaxations and searches for lower states under strain of the perfect supercell, in the DFT code, 4 runs (162 atoms): 384 to 749 s each on 8 vCPUs (AMD EPYC).", "r²SCAN relaxations and searches for lower states under strain, in the DFT code (163 atoms): 2,173 s on 8 vCPUs (AMD EPYC).", "r²SCAN saddle search and search for lower states, in the DFT code (163 atoms): 3,255 s on 8 vCPUs (Intel Xeon).", "r²SCAN saddle searches and searches for lower states under strain, in the DFT code (163 atoms): 2,716 s on 8 vCPUs (AMD EPYC).", "HSE06 relaxation and search for lower states of the perfect supercell, in the DFT code (162 atoms): 39 s on one H200.", "HSE06 relaxation and search for lower states, in the DFT code (163 atoms): 1,157 s on 16 vCPUs (AMD EPYC).", "HSE06 saddle search and search for lower states, in the DFT code (163 atoms): 1,451 s on 16 vCPUs (Intel Xeon).", "PBEsol relaxation and search for lower states of the perfect supercell, in the DFT code (162 atoms): 100 s on 8 vCPUs (AMD EPYC).", "PBEsol relaxation and search for lower states, in the DFT code (163 atoms): 143 s on 8 vCPUs (Intel Xeon).", "PBEsol saddle search and search for lower states, in the DFT code (163 atoms): 184 s on 8 vCPUs (Intel Xeon)."]}